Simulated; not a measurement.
{"formula": "CaSnTeO6", "space_group": "P-31c", "property": "infrared spectrum", "method": {"name": "r²SCAN, from the harmonic vibrations at Γ and the Born charges", "program": "dft", "known_error": "In our tests of r²SCAN on 200 measured infrared and Raman lines of 41 crystals, half of the frequencies were within 1.6% and nine in ten within 7%, soft ones worst, but no intensity was compared with a measurement."}, "notes": ["By symmetry, the optical modes are 3A1g + 8Eg, seen in Raman spectra alone; 5A2u + 9Eu, seen in infrared spectra alone; and 4A1u + 5A2g, seen in neither.", "Only a few kinds of bond are examined in naming a mode's motion, so it may also stretch others.", "The lines are at their harmonic, transverse frequencies. Stability away from Γ wasn't calculated. Intensities are areas, averaged over directions and for a mole of the formula as it's written. A relative one has the largest as 100, and is null where symmetry forbids the line. Brackets give the direction of the field that is absorbed. Only the main shares of the kinetic energy are given.", "The values leave out spin–orbit coupling.", "The remaining notes are on the crystal's structure and ground state.", "The gap in r²SCAN is typically 20 to 30% too narrow, by our tests."], "structure": {"cell": {"a": 5.285, "c": 9.99}, "sites": [["Ca", "2b", 0, 0, 0], ["Sn", "2c", "1/3", "2/3", 0.25], ["Te", "2d", "2/3", "1/3", 0.25], ["O", "12i", 0.0191, 0.3767, 0.6413]], "relaxed_in": "r²SCAN", "starting_structure": "a calculated one from the Alexandria database"}, "values": {"infrared_active_lines": 14, "strongest_line_cm-1": 531, "its_intensity_km_per_mol": 2370, "total_intensity_km_per_mol": 5540, "highest_polar_longitudinal_frequency_cm-1": 719, "lines": [{"frequency_cm-1": 70, "symmetry": "Eg", "relative_intensity": null, "raman_active": true, "kinetic_energy": "Te 37%, Sn 37%, O 26%"}, {"frequency_cm-1": 99, "symmetry": "A2g", "relative_intensity": null, "raman_active": false, "kinetic_energy": "Sn 56%, O 23%, Te 21%"}, {"frequency_cm-1": 134, "symmetry": "A2g", "relative_intensity": null, "raman_active": false, "kinetic_energy": "Te 55%, Sn 33%"}, {"frequency_cm-1": 138, "symmetry": "A2u (∥ c)", "relative_intensity": 0, "raman_active": false, "kinetic_energy": "Sn 51%, Te 36%"}, {"frequency_cm-1": 176, "symmetry": "Eu (⊥ c)", "relative_intensity": 0, "raman_active": false, "kinetic_energy": "Ca 93%"}, {"frequency_cm-1": 191, "symmetry": "A2u (∥ c)", "relative_intensity": 10, "raman_active": false, "kinetic_energy": "Ca 62%, O 32%"}, {"frequency_cm-1": 194, "symmetry": "Eu (⊥ c)", "relative_intensity": 13, "raman_active": false, "kinetic_energy": "Ca 87%"}, {"frequency_cm-1": 204, "symmetry": "Eu (⊥ c)", "relative_intensity": 0, "raman_active": false, "kinetic_energy": "O 88%"}, {"frequency_cm-1": 229, "symmetry": "Eg", "relative_intensity": null, "raman_active": true, "kinetic_energy": "O 89%"}, {"frequency_cm-1": 263, "symmetry": "A1u", "relative_intensity": null, "raman_active": false, "kinetic_energy": "Ca 97%"}, {"frequency_cm-1": 288, "symmetry": "A2u (∥ c)", "relative_intensity": 2, "raman_active": false, "kinetic_energy": "O 61%, Ca 27%"}, {"frequency_cm-1": 288, "symmetry": "A2g", "relative_intensity": null, "raman_active": false, "kinetic_energy": "O 92%"}, {"frequency_cm-1": 290, "symmetry": "Eu (⊥ c)", "relative_intensity": 27, "raman_active": false, "kinetic_energy": "O 47%, Sn 44%"}, {"frequency_cm-1": 298, "symmetry": "Eg", "relative_intensity": null, "raman_active": true, "kinetic_energy": "Sn 47%, O 40%"}, {"frequency_cm-1": 319, "symmetry": "A1u", "relative_intensity": null, "raman_active": false, "kinetic_energy": "O 100%"}, {"frequency_cm-1": 331, "symmetry": "Eu (⊥ c)", "relative_intensity": 13, "raman_active": false, "kinetic_energy": "O 51%, Te 38%"}, {"frequency_cm-1": 339, "symmetry": "Eg", "relative_intensity": null, "raman_active": true, "kinetic_energy": "O 64%, Te 32%"}, {"frequency_cm-1": 339, "symmetry": "A1g", "relative_intensity": null, "raman_active": true, "kinetic_energy": "O 100%"}, {"frequency_cm-1": 468, "symmetry": "Eu (⊥ c)", "relative_intensity": 19, "raman_active": false, "kinetic_energy": "O 96%", "motion": "stretches Sn–O"}, {"frequency_cm-1": 474, "symmetry": "Eg", "relative_intensity": null, "raman_active": true, "kinetic_energy": "O 97%", "motion": "stretches Sn–O"}, {"frequency_cm-1": 531, "symmetry": "Eu (⊥ c)", "relative_intensity": 100, "raman_active": false, "kinetic_energy": "O 88%", "motion": "stretches Sn–O and Te–O"}, {"frequency_cm-1": 539, "symmetry": "Eg", "relative_intensity": null, "raman_active": true, "kinetic_energy": "O 89%", "motion": "stretches Sn–O"}, {"frequency_cm-1": 540, "symmetry": "A2u (∥ c)", "relative_intensity": 23, "raman_active": false, "kinetic_energy": "O 82%", "motion": "stretches Sn–O"}, {"frequency_cm-1": 569, "symmetry": "A2g", "relative_intensity": null, "raman_active": false, "kinetic_energy": "O 93%", "motion": "stretches Sn–O"}, {"frequency_cm-1": 576, "symmetry": "Eu (⊥ c)", "relative_intensity": 0, "raman_active": false, "kinetic_energy": "O 100%", "motion": "stretches Te–O"}, {"frequency_cm-1": 580, "symmetry": "Eg", "relative_intensity": null, "raman_active": true, "kinetic_energy": "O 99%", "motion": "stretches Te–O"}, {"frequency_cm-1": 619, "symmetry": "A1g", "relative_intensity": null, "raman_active": true, "kinetic_energy": "O 100%", "motion": "stretches Sn–O"}, {"frequency_cm-1": 621, "symmetry": "A2u (∥ c)", "relative_intensity": 17, "raman_active": false, "kinetic_energy": "O 88%", "motion": "stretches Te–O"}, {"frequency_cm-1": 624, "symmetry": "A1u", "relative_intensity": null, "raman_active": false, "kinetic_energy": "O 99%", "motion": "stretches Sn–O"}, {"frequency_cm-1": 661, "symmetry": "Eu (⊥ c)", "relative_intensity": 9, "raman_active": false, "kinetic_energy": "O 95%", "motion": "stretches Te–O"}, {"frequency_cm-1": 663, "symmetry": "Eg", "relative_intensity": null, "raman_active": true, "kinetic_energy": "O 95%", "motion": "stretches Te–O"}, {"frequency_cm-1": 687, "symmetry": "A1g", "relative_intensity": null, "raman_active": true, "kinetic_energy": "O 100%", "motion": "stretches Te–O"}, {"frequency_cm-1": 690, "symmetry": "A1u", "relative_intensity": null, "raman_active": false, "kinetic_energy": "O 99%", "motion": "stretches Te–O"}, {"frequency_cm-1": 701, "symmetry": "A2g", "relative_intensity": null, "raman_active": false, "kinetic_energy": "O 80%, Te 16%", "motion": "stretches Te–O"}]}, "ground_state": {"method": "r²SCAN", "program": "dft", "energy_above_hull_meV_per_atom": 0, "magnetic_order": "none"}, "notes_on_the_results": {"notes": ["The Born charges, as means over directions and each element's atoms, are 2.64 for Ca, 3.79 for Sn, 4.73 for Te and −1.86 for O. A line's dipole needn't follow from the mean Born charges, since their principal values run from 2.50 to 4.44 for Sn, from 3.48 to 5.36 for Te and from −2.49 to −1.16 for O."]}, "run_times": {"this_property": ["r²SCAN DFPT Γ-point phonons, permittivity and Born charges with their ground state (18 atoms, 48 k-points, further k-points of its own for the field's response): 24 s on 16 vCPUs (AMD EPYC)."]}}